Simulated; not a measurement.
{"formula": "HfMnSi", "space_group": "Pnma", "property": "phonon spectrum", "method": {"name": "harmonic phonons by finite displacements in r²SCAN", "program": "The DFT code for the forces and phonopy 4.13 for the interpolation, with our own scripts for the force constants and sums", "known_error": "In our tests on crystals that r²SCAN makes magnetic metals, the highest optical frequency at Γ, without any longitudinal shift, was typically 4% from the measured one and at worst 19% (12 crystals), but it gave a stable ferromagnet (hcp Co) a large imaginary mode in two programs."}, "notes": ["The force constants are from frozen waves at 10 distinct wavevectors, on a superlattice that is at least 12 Å across.", "The electrons are smeared by 0.15 eV, which weakens any anomaly that comes from the Fermi surface.", "The sums over the modes are given whether or not the crystal survives to each temperature, and leave out anharmonicity, thermal expansion, the electrons' part and the spins' part.", "The k-points can move a metal's low modes far: in our tests a denser mesh raised one by half in one metal, and made a large imaginary one real in another.", "An instability that the Fermi surface causes between the calculated wavevectors could be missed, as could a weak one to a uniform strain.", "The Debye temperature is that of a Debye spectrum with the same mean frequency, and can lie far from the usual one, which rests on the sound waves.", "The dispersion's lines are in the reciprocal axes of the conventional cell, and run from Γ up to the wave that doubles the primitive cell. A point with * is interpolated, which is least sure for the lowest branches, and can make a real mode imaginary.", "Wavevectors q are in the reciprocal axes of the conventional cell.", "The values leave out spin–orbit coupling.", "The remaining notes are on the crystal's structure and ground state.", "r²SCAN can give a metal moments that are too large, or that the real one lacks, and can choose the wrong order.", "r²SCAN's large moments on Mn made several metals' volumes over 5% too large in our tests."], "caution": "Some of these results are doubtful; see the notes after them.", "values": {"has_imaginary_modes": false, "highest_frequency_cm-1": 400, "optical_frequencies_at_gamma_cm-1": [101, 108, 114, 123, 129, 129, 133, 136, 143, 177, 178, 179, 186, 188, 190, 191, 202, 202, 222, 241, 246, 306, 323, 342, 343, 353, 365, 368, 377, 386, 388, 390, 391], "frequencies_at_zone_boundary_cm-1": {"q = (0, 0, 1/2)": [68, 68, 73, 73, 102, 102, 124, 124, 131, 131, 138, 138, 177, 177, 182, 182, 193, 193, 201, 201, 211, 211, 227, 227, 335, 335, 336, 336, 354, 354, 373, 373, 385, 385, 391, 391], "q = (1/2, 0, 0)": [77, 77, 90, 90, 112, 112, 121, 121, 121, 121, 131, 131, 173, 173, 183, 183, 193, 193, 195, 195, 218, 218, 244, 244, 317, 317, 340, 340, 354, 354, 370, 370, 389, 389, 390, 390], "q = (1/2, 0, 1/2)": [94, 94, 104, 104, 106, 106, 108, 108, 125, 125, 128, 128, 178, 178, 182, 182, 194, 194, 195, 195, 217, 217, 230, 230, 329, 329, 339, 339, 354, 354, 366, 366, 389, 389, 389, 389], "q = (1/2, 1/2, 1/2)": [106, 106, 106, 106, 125, 125, 125, 125, 131, 131, 131, 131, 172, 172, 172, 172, 210, 210, 210, 210, 230, 230, 230, 230, 339, 339, 339, 339, 360, 360, 360, 360, 397, 397, 397, 397], "q = (0, 1/2, 0)": [107, 107, 109, 109, 121, 121, 128, 128, 128, 128, 136, 136, 172, 172, 176, 176, 204, 204, 208, 208, 226, 226, 230, 230, 332, 332, 342, 342, 360, 360, 368, 368, 397, 397, 399, 399], "q = (0, 1/2, 1/2)": [108, 108, 117, 117, 117, 117, 124, 124, 128, 128, 136, 136, 170, 170, 175, 175, 204, 204, 204, 204, 228, 228, 231, 231, 334, 334, 344, 344, 358, 358, 368, 368, 396, 396, 398, 398], "q = (1/2, 1/2, 0)": [112, 112, 112, 112, 119, 119, 119, 119, 129, 129, 129, 129, 176, 176, 176, 176, 210, 210, 210, 210, 230, 230, 230, 230, 338, 338, 338, 338, 360, 360, 360, 360, 398, 398, 398, 398]}, "dispersion_cm-1": {"(ζ, 0, 0)": {"ζ = 0": [0, 0, 0, 101, 107, 114, 123, 129, 129, 133, 136, 143, 177, 178, 179, 186, 188, 190, 191, 202, 202, 222, 241, 246, 306, 323, 342, 343, 353, 365, 368, 377, 386, 388, 389, 391], "ζ = 1/4*": [43, 48, 66, 99, 109, 112, 118, 124, 129, 130, 134, 140, 173, 177, 182, 186, 188, 191, 193, 199, 209, 222, 242, 245, 310, 321, 341, 342, 353, 360, 369, 374, 387, 389, 389, 391], "ζ = 1/2": [77, 77, 90, 90, 112, 112, 121, 121, 121, 121, 131, 131, 173, 173, 183, 183, 193, 193, 195, 195, 218, 218, 244, 244, 317, 317, 340, 340, 354, 354, 370, 370, 389, 389, 390, 390]}, "(0, ζ, 0)": {"ζ = 0": [0, 0, 0, 101, 107, 114, 123, 129, 129, 133, 136, 143, 177, 178, 179, 186, 188, 190, 191, 202, 202, 222, 241, 246, 306, 323, 342, 343, 353, 365, 368, 377, 386, 388, 389, 391], "ζ = 1/4*": [74, 78, 95, 108, 109, 116, 122, 127, 128, 128, 130, 134, 175, 176, 182, 184, 196, 198, 199, 206, 212, 222, 239, 239, 320, 329, 338, 343, 355, 367, 367, 372, 391, 395, 396, 396], "ζ = 1/2": [107, 107, 109, 109, 121, 121, 128, 128, 128, 128, 136, 136, 172, 172, 176, 176, 204, 204, 208, 208, 226, 226, 230, 230, 332, 332, 342, 342, 360, 360, 368, 368, 397, 397, 399, 399]}, "(0, 0, ζ)": {"ζ = 0": [0, 0, 0, 101, 107, 114, 123, 129, 129, 133, 136, 143, 177, 178, 179, 186, 188, 190, 191, 202, 202, 222, 241, 246, 306, 323, 342, 343, 353, 365, 368, 377, 386, 388, 389, 391], "ζ = 1/4*": [37, 39, 55, 95, 98, 115, 121, 130, 133, 133, 134, 141, 177, 178, 179, 185, 191, 192, 194, 202, 202, 223, 230, 238, 318, 327, 340, 343, 353, 361, 369, 376, 386, 386, 390, 392], "ζ = 1/2": [68, 68, 73, 73, 102, 102, 124, 124, 131, 131, 138, 138, 177, 177, 182, 182, 193, 193, 201, 201, 211, 211, 227, 227, 335, 335, 336, 336, 354, 354, 373, 373, 385, 385, 391, 391]}}, "density_of_states": {"bin_width_cm-1": 20, "percent_of_modes": [0, 0, 1, 2, 4, 11, 16, 0, 7, 8, 8, 8, 1, 0, 0, 0, 7, 8, 6, 11]}, "mean_frequency_cm-1": 226, "mean_frequency_by_element_cm-1": {"Hf": 126, "Mn": 217, "Si": 336}, "debye_temperature_of_the_mean_frequency_K": 434, "widest_gap_cm-1": 60, "branch_groups": [{"branches": 12, "range_cm-1": [0, 143], "kinetic_energy_percent": {"Hf": 89}}, {"branches": 12, "range_cm-1": [168, 246], "kinetic_energy_percent": {"Mn": 82}}, {"branches": 4, "range_cm-1": [306, 345], "kinetic_energy_percent": {"Si": 87, "Mn": 11}}, {"branches": 4, "range_cm-1": [351, 377], "kinetic_energy_percent": {"Si": 83, "Mn": 15}}, {"branches": 4, "range_cm-1": [385, 400], "kinetic_energy_percent": {"Si": 88, "Mn": 11}}], "zero_point_energy_meV_per_atom": 42.1, "vibrational_free_energy_meV_per_atom": {"50 K": 42, "100 K": 40, "200 K": 26, "298 K": 2, "600 K": -111, "1000 K": -319}, "vibrational_entropy_J_per_K_mol_atoms": {"50 K": 1.8, "100 K": 7.5, "200 K": 18.7, "298 K": 27.1, "600 K": 43.5, "1000 K": 56.0}, "isochoric_heat_capacity_J_per_K_mol_atoms": {"50 K": 4.6, "100 K": 12.2, "200 K": 19.7, "298 K": 22.3, "600 K": 24.2, "1000 K": 24.7}, "isochoric_specific_heat_at_298_K_J_per_g_K": 0.255, "mean_on_site_force_constant_N_per_m": {"Hf": 187, "Mn": 166, "Si": 196}, "rms_displacement_along_one_axis_at_298_K_Å": {"Hf": 0.058, "Mn": 0.064, "Si": 0.065}, "rms_displacement_along_one_axis_at_0_K_Å": {"Hf": 0.029, "Mn": 0.039, "Si": 0.045}, "rms_displacement_by_axis_at_298_K_Å": {"Hf": {"a": 0.057, "b": 0.06, "c": 0.058}, "Mn": {"a": 0.065, "b": 0.067, "c": 0.06}, "Si": {"a": 0.064, "b": 0.061, "c": 0.069}}}, "structure": {"cell": {"a": 6.454, "b": 3.815, "c": 7.617}, "sites": [["Hf", "4c", 0.0244, 0.25, 0.1767], ["Mn", "4c", 0.1464, 0.25, 0.5607], ["Si", "4c", 0.2705, 0.25, 0.8728]], "relaxed_in": "r²SCAN", "starting_structure": "a calculated one from the Materials Project"}, "ground_state": {"method": "r²SCAN", "program": "dft", "energy_above_hull_meV_per_atom": 0, "magnetic_order": "antiferromagnetic"}, "notes_on_the_results": {"notes": ["The zone's boundary is listed only where a wave doubles the cell. The softest mode there has 75% of its kinetic energy on Hf and 16% on Mn, and moves the atoms mostly along a. Hf moves furthest.", "It's calculated as a metal, without LO–TO splitting, so if the real crystal has a gap, the top of each band of modes may be too low.", "The forces are those of its calculated antiferromagnetic order at 0 K.", "The remaining notes are on the crystal's structure and ground state.", "Against the structure on which the magnetic orders were first compared, the lowest one's relaxation strains the crystal by up to 2.1% and shifts atoms by up to 0.08 Å."]}, "run_times": {"this_property": ["r²SCAN single point, 69 runs (spin-polarised): from 48 s (12 atoms, 512 k-points) to 13 min (48 atoms, 128 k-points) on 16 vCPUs, summing to 4.9 h.", "phonopy, phonon spectrum and thermal properties from given force constants (12 atoms): 2 s on 4 vCPUs (AMD EPYC).", "phonopy, phonon density of states from given force constants (12 atoms): 2 s on 4 vCPUs (AMD EPYC).", "phonopy, phonon dispersion from given force constants (12 atoms): 1 s on 4 vCPUs (AMD EPYC).", "Together these used 79 vCPU-hours."]}}